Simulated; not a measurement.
{"material": "amorphous Nb₆₃Al₃₇ oxide", "family": "optical oxide films and glasses", "design": {"base": "Nb", "second": "Al", "second_percent": 37, "third": null, "third_percent": 0, "fourth": null, "fourth_percent": 0}, "nominal_atomic_percent": {"Al": 11.82, "Nb": 20.13, "O": 68.05}, "method": "The learned potential PET-MAD-S 1.6 cooled 6 melts of about 100 atoms (starting temperature 3400 to 3600 K) at 74 to 78 K/ps, with its pressure corrected to DFT's, to 45% of their starting temperature, and then to 300 K in a few ps. r²SCAN+rVV10 then relaxed each glass's atoms and volume at 0 K. Springs kept the hot anions from pairing. So fast a quench leaves more disorder than a real glass has, and the composition may really crystallise or unmix. VASP then calculated the cells in r²SCAN+rVV10 at one k-point, without spin. A cell counts as relaxed if no force is over 0.15 eV/Å. A learned potential proposes how the ions follow a strain or a field, and directions in which it slides are pinned. That can leave one cell's modulus a fifth too high. The moduli are Voigt's averages, an upper bound. Neighbours are counted within 1.32 times the cation's usual distance to its three nearest anions, and their means are over the cations. The mean bond length averages each kind of bond's median. The formation energy is from the elements' crystals and molecules, whose runs had their own cutoff and k-meshes, with no correction. The electrons' responses are plain r²SCAN's. The spectrum is of independent electrons on a finer mesh, with the empty bands raised by HSE06's shift. Tauc's line is fitted where α is 30,000 to 200,000 per cm, and no gap is given where it ends well below the cells' lowest transitions. The index is at 633 nm, from ε∞ in a finite field, with that spectrum's dispersion.", "check_against_measurements": {"summary": "Against measurements on dense films and bulk glasses of oxides and oxynitrides, this method's mean error, and its root-mean-square error in a change, were: density 1% low and 5% (45 cases); Young's modulus 18% low and 21% (29 cases); index 1% high and 3% (34 cases); dielectric constant κ 3% low and 37% (76 cases); Tauc gap 13% low and 23% (31 cases, and 1 with no value). Over amorphous materials of all sorts, they were 1% high and 2% for 50 bond lengths, and 1% high and 13% for 53 coordination numbers. No formation energy or thermal conductivity was compared.", "properties": {"density": {"bar": "met", "least_change_taken_as_resolved": "12%"}, "Young's modulus": {"bar": "missed, with an error in a change of 21% (23% among films), against a bar of 11% and 64% for predicting no change", "least_change_taken_as_resolved": "26%"}, "refractive index": {"bar": "missed, with an error in a change of 4.1% among films, against a bar of 3.5% and 19% for predicting no change", "least_change_taken_as_resolved": "7%"}, "dielectric constant κ": {"bar": "missed, with an error in a change of 37% (45% among films), against a bar of 15% and 90% for predicting no change", "least_change_taken_as_resolved": "57%"}, "Tauc gap": {"bar": "missed, with an error in a change of 23%, against a bar of 9% and 39% for predicting no change", "least_change_taken_as_resolved": "26%"}, "mean bond length": {"bar": "missed, with an error in a change of 2.7% among films, against a bar of 2% and 22% for predicting no change", "least_change_taken_as_resolved": "4%"}, "mean coordination number": {"bar": "missed, with an error in a change of 13% (15% among films), against a bar of 10% and 69% for predicting no change", "least_change_taken_as_resolved": "17%"}}}, "density_g_per_cm3": {"mean": 4.109, "standard_error": 0.053, "cells": 6}, "youngs_modulus_gpa": {"mean": 93.533, "standard_error": 7.44, "cells": 6}, "refractive_index": {"mean": 2.049, "standard_error": 0.015, "cells": 4}, "static_dielectric_constant": {"mean": 17.519, "standard_error": 1.312, "cells": 4}, "tauc_gap_ev": {"mean": 4.205, "standard_error": 0.064, "cells": 4}, "mean_coordination": {"mean": 5.193, "standard_error": 0.058, "cells": 6}, "mean_bond_length_angstrom": {"mean": 1.91, "standard_error": 0.007, "cells": 6}, "formation_energy_ev_per_atom": {"mean": -2.952, "standard_error": 0.003, "cells": 6}, "reuss_lower_bound_on_youngs_modulus_gpa": 80.189, "neighbours": {"Al": {"O": {"number": 4.479, "median_distance_angstrom": 1.799}}, "Nb": {"O": {"number": 5.612, "median_distance_angstrom": 1.961}}, "O": {"Al": {"number": 0.778, "median_distance_angstrom": 1.799}, "Nb": {"number": 1.66, "median_distance_angstrom": 1.961}}}, "spectrum": {"note": "Near and below the gap it includes the defect states that so fast a quench leaves.", "photon_energy_ev": [3.2, 3.7, 4.2, 4.7, 5.2, 5.7, 6.2, 6.7, 7.2], "epsilon_2": [0.0, 0.0, 0.018, 0.547, 1.921, 3.616, 4.587, 5.093, 4.627]}, "notes_on_the_results": {"remarks": ["Cell 3's response to a field is kept, but is doubtful. ", "HSE06's highest filled and lowest empty levels at Γ, which may be a defect's, lie 4.29, 4.30, 4.14, 4.06 eV apart in the cells. It puts the six levels on each side of the gap 1.10 eV further apart, on average, than r²SCAN does.", "Tauc's line is fitted to the cells' mean r²SCAN spectrum of independent electrons, raised by that much, where α is 30,000 to 200,000 cm⁻¹. α first reaches 10,000 cm⁻¹ at 4.45 eV and 100,000 cm⁻¹ at 4.95 eV.", "The cells' own indices are 2.082, 2.023, 2.067, 2.022, and those cells' mean density is 4.156 g/cm³."]}, "run_times": ["melt and quench on the learned potential PET-MAD-S 1.6 (with VASP's single points, to correct its pressure), 6 runs (100 to 101 atoms): 7,732 to 10,149 s each on 4 vCPUs (AMD EPYC).", "r²SCAN+rVV10 relaxation in VASP, 6 runs (100 to 101 atoms): 393 to 802 s each on 16 vCPUs (AMD EPYC).", "r²SCAN response to a field in VASP, 4 runs (100 atoms): 1,890 to 4,296 s each on 16 vCPUs (AMD EPYC, Intel Xeon).", "r²SCAN+rVV10 force constants in VASP, 4 runs (100 atoms): 564 to 943 s each on 16 vCPUs (AMD EPYC, Intel Xeon).", "r²SCAN+rVV10 elastic constants in VASP, 6 runs (100 to 101 atoms): 913 to 1,555 s each on 16 vCPUs (AMD EPYC, Intel Xeon).", "HSE06 levels in VASP, 4 runs (100 atoms): 256 to 316 s each on 16 vCPUs (AMD EPYC).", "r²SCAN optical spectrum in VASP, 4 runs (100 atoms): 572 to 1,257 s each on 16 vCPUs (AMD EPYC, Intel Xeon).", "r²SCAN response to a field in VASP (again, by damped steps, as the Born charges had missed their sum rule) (100 atoms): 6,259 s on 16 vCPUs (AMD EPYC).", "r²SCAN response to a field in VASP (again, by damped steps, as the Born charges had missed their sum rule), with no result: 6,964 s on 16 vCPUs (AMD EPYC)."]}